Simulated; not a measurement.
{"formula": "TeSeO4", "space_group": "Cc", "property": "point defect", "of": {"defect": "Cl on O's site", "site": ["O", "4a", 0.4988, 0.2544, 0.8238]}, "method": {"name": "HSE06 supercell at one k-point, with the atoms held where r²SCAN left them after a search in PBEsol, and corrected for its size", "program": "VASP 6.6.1, with our DFT code for the band gap and the permittivities, and pydefect 0.10.1 for the correction", "known_error": "Twenty donors' levels were 0.13 eV from measured ones on average, but the eight deeper than 0.1 eV were 0.3 off and the worst 1.2."}, "notes": ["The remaining notes are on the crystal's structure and ground state.", "The gap in r²SCAN is typically 20 to 30% too narrow, by our tests.", "With spin–orbit coupling a gap in r²SCAN is usually too narrow, so it needn't be nearer the real one than the gap without."], "caution": "Some of these results are doubtful; see the notes after them.", "structure": {"cell": {"a": 8.078, "b": 12.558, "c": 4.462, "beta": 123.4}, "sites": [["Te", "4a", 0, 0.1107, 0], ["Se", "4a", 0.0014, 0.3777, 0.2583], ["O", "4a", 0.1881, 0.3902, 0.1809], ["O", "4a", 0.3146, 0.1068, 0.3123], ["O", "4a", 0.498, 0.4528, 0.885], ["O", "4a", 0.4988, 0.2544, 0.8238]], "relaxed_in": "r²SCAN", "starting_structure": "a measured one from the Crystallography Open Database"}, "values": {"host_band_gap_eV": 4.19, "stable_charges": [1, -1], "transition_levels": [{"charges": "+1/-1", "above_valence_band_eV": 2.37, "below_conduction_band_eV": 1.82}]}, "ground_state": {"method": "r²SCAN", "program": "our DFT code", "energy_above_hull_meV_per_atom": 0, "magnetic_order": "none"}, "notes_on_the_results": {"notes": ["Charges from +1 to −1 were calculated, in a supercell of 60 atoms whose images lie 9.8 Å apart. There, at one mean-value k-point, away from Γ, VASP relaxed eleven defect structures with PBEsol, and then, with r²SCAN, the best at each charge that the defect held. A relaxation stops, often at its first step in the second functional, once it is predicted to gain under 4 meV more in the first or 8 meV in the second, and that gain is counted. One that runs out of steps may have up to 50 meV left. The size correction (after Kumagai and Oba) uses a static permittivity taken as 7 to 165 by axis. In our DFT code's perturbation theory with r²SCAN a polar vibration is too near zero in frequency to fix the permittivity, and that vibration is taken as real and very soft. Of three sites it is on the one that is lowest at a charge of +1, by 0.44 and 0.46 eV in PBEsol. Its other charges were started only there, and on another site its levels may differ. Of the eight sites that O has, only three were calculated.", "VASP then ran HSE06 on three of the defect's structures and on the perfect cell, with the atoms held. Those are the states that were stable in r²SCAN or might become so, and the hybrid hasn't tested any other charge. The valence-band top is the perfect cell's highest level, moved by r²SCAN's step from its k-point to the true top, and the gap of 4.2 eV is HSE06's by our DFT code. These values leave out spin–orbit coupling, which narrows the ground state's gap by 0.13 eV.", "As the Fermi level rises through the gap, the defect's charge goes from +1 to −1. (+1/−1) lies 2.37 eV above the valence-band top and 1.82 eV below the conduction-band bottom. It takes more than one electron at once (negative U), and there the charge 0 lies 0.23 eV higher.", "Counting from the valence-band top, the study from r²SCAN's energies, in the same gap, has (+1/−1) at 2.22 eV.", "At a charge of +1, it has 1 Se at 2.24 Å, where O had 1 Se at 1.69 Å and 1 Te at 2.23 Å, and lies 0.6 Å off the site. At a charge of −1, it has 2 Se at 2.60 to 2.93 Å, 5 O at 2.93 to 3.16 Å and 2 Te at 2.99 to 3.04 Å, where O had 1 Se at 1.69 Å, 1 Te at 2.23 Å and 2 O at 2.51 to 2.67 Å, and lies 2.0 Å off the site, and one O atom has moved 0.8 Å away from the defect's site.", "At a charge of −1 it has moved so far that it is really an interstitial beside a vacancy. Only the nearest neighbours are listed, so longer bonds may be left out.", "HSE06 often makes so wide a gap too narrow, by a few tenths of an eV or, in the widest, by over 2 eV, so levels may lie further from one edge or both than is given, and one just inside the true gap may be missed.", "The remaining notes are on the crystal's structure and ground state.", "The crystal's structure is within 0.1 Å of space group Ima2.", "The crystal's relaxation began in space group P1 with 12 atoms in the primitive cell, and ended within 0.03 Å of the higher symmetry of space group Cc."]}, "run_times": {"this_property": ["Our DFT code, r²SCAN single point (12 atoms, 45 k-points): 9 s on 4 vCPUs (AMD EPYC).", "Our DFT code, r²SCAN single point (12 atoms, 210 k-points): 10 s on 16 vCPUs (AMD EPYC).", "Our DFT code, HSE06 single point with band energies (12 atoms, 45 k-points, bands at 6 k-points): 77 s on 16 vCPUs (AMD EPYC).", "Our DFT code, r²SCAN single point with band energies (12 atoms, 112 k-points, bands at 4 k-points): 23 s on 4 vCPUs (AMD EPYC).", "Our DFT code, r²SCAN DFPT Γ-point phonons, permittivity and Born charges with their ground state (12 atoms, 45 k-points, 256-point k-mesh for the density and further k-points of its own for the field's response): 62 s on 16 vCPUs (AMD EPYC).", "Our DFT code, r²SCAN DFPT Γ-point phonons with their ground state (12 atoms, 200 k-points): 77 s on 16 vCPUs (AMD EPYC).", "pydefect, finite-size charge corrections, 12 runs: 3 to 4 s each on 4 vCPUs (AMD EPYC), summing to 37 s.", "Its runs, timed or not, include those on the perfect crystal, and the semilocal search for the defect's structures."]}}